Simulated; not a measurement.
{"material": "amorphous Sn₇₃Ga₂₁Zr₆ oxide", "nominal_atomic_percent": {"Ga": 7.25, "O": 65.46, "Sn": 25.22, "Zr": 2.07}, "how_its_cells_were_made": "The learned potential PET-MAD-S 1.6 cooled 6 melts of about 100 atoms (starting temperature 2900 to 3800 K) at 64 to 84 K/ps, with its pressure corrected to DFT's, to 45% of their starting temperature, and then to 300 K in a few ps. VASP, in r²SCAN+rVV10 without spin, then relaxed each glass's atoms and volume at 0 K. Springs kept the hot anions from pairing. So fast a quench leaves more disorder than a real glass has, and the composition may really crystallise or unmix.", "cell": "Number 4 of 6. One cell's values scatter about the glass's.", "atoms_in_the_cell": {"Ga": 8, "O": 68, "Sn": 26, "Zr": 2}, "structure": {"method": "A learned potential's quench, last relaxed in r²SCAN+rVV10 by our DFT code.", "cubic_cell_side_angstrom": 10.8, "positions_angstrom": {"Ga": [[5.26, 5.03, 1.91], [4.66, 3.67, 4.83], [7.68, 8.08, 0.69], [1.96, 0.79, 2.07], [7.24, 0.17, 6.49], [7.49, 3.53, 4.7], [8.02, 6.62, 3.51], [3.63, 2.52, 0.57]], "O": [[4.44, 4.14, 0.47], [4.09, 1.87, 4.86], [10.74, 10.04, 9.43], [1.64, 2.23, 3.31], [7.94, 6.31, 10.75], [10.7, 8.02, 0.89], [7.49, 7.9, 4.82], [9.93, 6.84, 6.26], [6.98, 5.57, 2.36], [4.64, 9.73, 3.36], [2.73, 10.26, 6.08], [8.72, 10.63, 5.32], [2.13, 2.2, 6.97], [4.52, 3.57, 8.07], [8.43, 2.43, 3.46], [2.26, 4.01, 9.58], [10.49, 8.69, 4.04], [3.48, 9.66, 0.67], [0.84, 5.07, 6.9], [5.24, 6.28, 9.06], [2.29, 0.16, 8.96], [9.81, 4.63, 10.26], [1.26, 5.61, 3.63], [6.45, 0.65, 1.78], [7.9, 8.55, 9.65], [9.31, 0.61, 7.84], [8.96, 1.66, 10.25], [9.85, 0.53, 2.86], [8.43, 5.17, 4.61], [4.79, 7.22, 3.93], [8.67, 10.15, 0.83], [10.77, 3.42, 4.7], [0.4, 0.77, 5.81], [1.45, 4.7, 1.16], [6.01, 2.89, 3.74], [1.85, 2.01, 0.55], [2.78, 6.01, 8.18], [8.47, 8.02, 2.35], [2.16, 7.19, 0.09], [7.42, 6.49, 7.79], [4.97, 0.42, 7.43], [4.45, 6.52, 1.11], [0.08, 2.51, 8.68], [4.1, 4.7, 3.31], [0.96, 10.27, 1.23], [0.27, 9.08, 6.66], [6.8, 0.32, 9.66], [7.61, 9.25, 7.17], [6.18, 10.73, 4.98], [10.68, 7.15, 8.99], [7.1, 1.77, 7.3], [4.54, 1.39, 10.24], [6.97, 3.51, 9.05], [3.34, 4.67, 5.72], [2.37, 7.73, 2.89], [10.17, 2.97, 1.44], [4.93, 9.16, 9.33], [9.91, 5.56, 2.34], [8.82, 2.85, 6.03], [2.26, 8.48, 8.53], [7.36, 3.21, 1.07], [1.98, 10.62, 3.72], [4.97, 8.41, 6.75], [3.83, 1.33, 2.03], [6.14, 4.32, 5.9], [2.21, 7.44, 5.67], [6.0, 8.75, 1.08], [9.04, 4.56, 7.77]], "Sn": [[8.76, 2.59, 8.33], [5.38, 10.46, 0.17], [3.06, 6.15, 4.34], [8.76, 10.46, 9.61], [2.51, 4.07, 7.53], [1.12, 7.11, 7.44], [8.55, 4.73, 1.11], [5.28, 0.96, 3.41], [9.7, 1.49, 4.69], [0.98, 6.6, 1.74], [3.63, 9.83, 7.83], [1.45, 9.15, 4.94], [6.09, 4.88, 7.85], [4.16, 8.28, 2.01], [0.61, 0.64, 7.95], [2.24, 1.35, 5.14], [9.05, 6.14, 9.05], [6.3, 8.09, 8.35], [1.57, 9.2, 10.36], [5.64, 8.78, 4.89], [9.19, 8.69, 5.82], [0.57, 3.33, 10.51], [0.54, 3.86, 2.86], [9.91, 4.8, 5.94], [5.6, 1.86, 8.63], [10.06, 9.46, 2.17]], "Zr": [[3.46, 5.77, 10.13], [8.37, 1.53, 1.5]]}}, "density": {"method": "The volume that VASP's r²SCAN+rVV10 gave after the learned potential's quench.", "known_error": "It was 4% from the measured density (root mean square) in 45 oxide glasses and dense films.", "g_per_cm3": 6.48}, "thermal_conductivity": {"method": "Calculated by the harmonic theory of Allen and Feldman, in r²SCAN+rVV10 without spin, by our plane-wave PAW DFT code. That relaxed the cell's atoms again at its volume, to 0.003 eV/Å, and found its force constants by perturbation theory, at 500 eV and Γ. They were interpolated to 4×4×4 wavevectors, with the long-ranged forces of the Born charges. A mode's diffusivity sums its couplings to the others by the heat flux, and we gave that sum's delta function a Gaussian's standard deviation of 1.1 meV, which is four spacings of the lower half of the modes. The modes have Bose–Einstein statistics, and the structure is frozen at every temperature. Anharmonicity, the long free paths of sound waves, any electrons' heat and a film's interfaces are left out.", "known_error": "It usually reads low, and it failed its check on films. For about 55 bulk oxide glasses at room temperature, it gave a median 0.8 of the measured value, and 0.65 to 1.1 for eight in ten. About a quarter of those were measured as diffusivities, which we multiplied by our own heat capacities. For 19 oxide and nitride films the median was 0.8 too, but that range was 0.5 to 1.6, and it predicted the changes between one laboratory's films no better than assuming none. In–Zn and In–Ga–Zn oxides read 0.45 to 0.75, and no oxide of Hf or Zr could be checked. Other temperatures are nearly unchecked, and the cold values can be much lower still, as Si₃N₄'s was at 100 K.", "at_300_k_w_per_m_k": 0.922, "along_x_y_and_z_at_300_k_w_per_m_k": [0.907, 0.947, 0.912], "by_temperature_w_per_m_k": {"100 K": 0.478, "150 K": 0.651, "200 K": 0.773, "250 K": 0.86, "300 K": 0.922, "400 K": 0.999, "500 K": 1.04, "600 K": 1.07}}, "dielectric_response": {"method": "Perturbation theory in r²SCAN+rVV10 by our DFT code, on a shifted 2×2×2 mesh, with the ions' part from the harmonic modes at Γ. One soft mode can dominate that part in a cell.", "known_error": "These weren't themselves checked against measurements. In 356 oxide cells both constants were a median 2% above those of a method in VASP, whose static constant erred by about 25% against measured oxides. That one was 1.6 to 1.8 times too high for five of nine films with much La or Zr, and only 0.4 to 0.6 of the four highest measured constants, those of Nb₂O₅, SrTa₂O₆, LaLuO₃ and a bismuth borate.", "electronic_dielectric_constant": 4.3, "static_dielectric_constant": 21.4, "mean_born_charges_e": {"Ga": 3.16, "O": -2.12, "Sn": 4.17, "Zr": 5.13}}, "run_times": ["r²SCAN+rVV10 relaxation, perturbation theory with a field and Allen–Feldman sums in our DFT code (104 atoms): 743 s on 16 vCPUs (AMD EPYC)."]}